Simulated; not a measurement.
{"formula": "AsPO5", "space_group": "P2_12_12_1", "property": "effective masses", "method": {"name": "r²SCAN without spin–orbit coupling or phonons, as the bare bands' conductivity masses, averaged over each edge's carriers at 300 K", "program": "The DFT code and BoltzTraP2 26.3.1"}, "notes": ["A carrier's mass is the harmonic mean over directions.", "The distance to the next band is the least at one k-point, among the states within 0.1 eV of the edge.", "Values are capped at 50 mₑ. A heavier mass is only rough, and the interpolation's noise can make it far too light.", "Coordinates of k are in the reciprocal axes of the conventional cell.", "The remaining notes are on the crystal's structure and ground state.", "The gap in r²SCAN is typically 20 to 30% too narrow, by our tests."], "caution": "Some of these results are doubtful; see the notes after them.", "values": {"electron_mass_mₑ": 0.53, "electron_masses_by_direction_mₑ": {"along a": 0.47, "along c": 0.53, "along b": 0.61}, "electron_density_of_states_mass_mₑ": 0.52, "effective_density_of_conduction_states_at_300_K_per_cm3": 9.5e+18, "conduction_bottom_at": "Γ", "distance_to_the_next_conduction_band_eV": 1.49, "hole_mass_mₑ": 6.8, "hole_masses_by_direction_mₑ": {"along a": 2.6, "along b": 21, "along c": "over 50"}, "hole_density_of_states_mass_mₑ": 11, "effective_density_of_valence_states_at_300_K_per_cm3": 9.8e+20, "valence_top_at": "zone-boundary point k = (0, 0.5, 0)", "distance_to_the_next_valence_band_eV": 0.0}, "structure": {"cell": {"a": 4.548, "b": 8.183, "c": 8.471}, "sites": [["As", "4a", 0.1231, 0.1499, 0.4019], ["P", "4a", 0.1123, 0.5343, 0.7826], ["O", "4a", 0.0433, 0.5038, 0.9594], ["O", "4a", 0.0885, 0.8199, 0.0396], ["O", "4a", 0.1566, 0.596, 0.2464], ["O", "4a", 0.1631, 0.0208, 0.8221], ["O", "4a", 0.2132, 0.7121, 0.7521]], "relaxed_in": "r²SCAN", "starting_structure": "a measured one from the Crystallography Open Database"}, "ground_state": {"method": "r²SCAN", "program": "dft", "energy_above_hull_meV_per_atom": 0, "magnetic_order": "none"}, "notes_on_the_results": {"notes": ["Holes, whose edge lies at the zone-boundary point k = (0, 0.5, 0): 2.63 mₑ along a, 21.4 along b and 67 along c, with a harmonic mean of 6.78. Their density-of-states mass, with all bands and valleys, is 11.5 mₑ. Two bands meet at the edge.", "The remaining notes are on the crystal's structure and ground state.", "An estimate puts this formula's other structure higher. It rests on a stored DFT result in the DFT code's r²SCAN+rVV10, shifted by a fit to the scale of the DFT code's r²SCAN. Only the shift depends on a structure that a learned potential relaxed."], "on_the_method": {"known_error": "We have no test on bands as narrow as its holes', whose masses depend strongly on the functional, and whose real carriers often hop as small polarons, while in our tests the electrons' masses of 12 semiconductors were 8% off HSE06's."}}, "run_times": {"this_property": ["r²SCAN single point with band energies, 6 runs (28 atoms, 45 k-points): from 11 s (bands at 40 k-points) to 2.2 min (bands at 320 k-points) on 16 vCPUs, summing to 4.7 min.", "r²SCAN single point with band energies (28 atoms, 45 k-points, bands at 1 k-point): 29 s on 4 vCPUs (AMD EPYC).", "BoltzTraP2, band interpolation and Boltzmann transport (28 atoms, 3 bands, 291 irreducible k-points): 8 s on 4 vCPUs (AMD EPYC).", "Together these used 78 vCPU-minutes."]}}